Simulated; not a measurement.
{"formula": "Cu3AsS4", "space_group": "Pmn2_1", "property": "electronic permittivity and Born charges", "method": {"name": "HSE06 perturbation theory, with the ions held, on the structure from r²SCAN", "program": "dft", "known_error": "In our tests of HSE06 on 19 crystals without moments, the electronic permittivity was typically 2% from the measured one, and at worst 35% too low."}, "notes": ["The indices and the reflectance, at normal incidence, hold well below the gap and above the vibrations, and the polarisability is by Clausius and Mossotti's relation. A single permittivity is a mean over directions, and the single index and the reflectance follow from the mean electronic permittivity. The principal indices are listed lowest first, and the birefringence is their spread.", "Tensors have x along a and y in the plane of a and b, and a Born tensor is that of the atom at its site's listed position, with a row for each direction of the field. An element's sites are numbered in the structure's order.", "The structure's stability wasn't tested in HSE06.", "The remaining notes are on the crystal's structure and ground state.", "r²SCAN puts Cu's and Ag's filled d levels too high, so such a compound's gap is typically 0.6 to 1.1 eV too narrow, and can close."], "caution": "Some of these results are doubtful; see the notes after them.", "structure": {"cell": {"a": 7.373, "b": 6.407, "c": 6.127}, "sites": [["Cu", "2a", 0, 0.1595, 0], ["Cu", "4b", 0.2494, 0.3285, 0.5047], ["As", "2a", 0, 0.83, 0.498], ["S", "2a", 0, 0.1575, 0.3719], ["S", "2a", 0, 0.8268, 0.8646], ["S", "4b", 0.2489, 0.6626, 0.3747]], "relaxed_in": "r²SCAN", "starting_structure": "a measured one from the Crystallography Open Database"}, "values": {"electronic_permittivity": 8.8, "refractive_index": 2.97, "principal_refractive_indices": [2.94, 2.961, 3.0], "birefringence": 0.06, "reflectance_below_the_gap": 0.246, "electronic_polarisability_Å3_per_formula_unit": 25.0, "electronic_permittivity_tensor": [[8.64, 0, 0], [0, 8.77, 0], [0, 0, 9.0]], "born_charges_e": [{"site": "Cu1", "mean": 0.61, "tensor": [[0.68, 0, 0], [0, 0.5, 0.07], [0, -0.19, 0.66]]}, {"site": "Cu2", "mean": 0.61, "tensor": [[0.57, 0.23, -0.21], [-0.12, 0.66, 0.05], [0.2, -0.12, 0.59]]}, {"site": "As", "mean": 2.52, "tensor": [[2.64, 0, 0], [0, 2.21, -0.11], [0, -0.07, 2.7]]}, {"site": "S1", "mean": -1.07, "tensor": [[-0.59, 0, 0], [0, -1.5, 0.39], [0, 0.17, -1.11]]}, {"site": "S2", "mean": -0.99, "tensor": [[-0.65, 0, 0], [0, -0.96, 0.11], [0, 0.05, -1.35]]}, {"site": "S3", "mean": -1.15, "tensor": [[-1.61, 0.32, 0.2], [0.3, -0.79, -0.12], [0.15, 0.02, -1.05]]}]}, "measured": ["Measured: refractive index 2.93 (enargite, middle principal value).", "Measured: refractive index 2.82 (enargite, least principal value).", "Measured: refractive index 3.081 (enargite, least principal value)."], "ground_state": {"method": "r²SCAN", "program": "dft", "energy_above_hull_meV_per_atom": 24, "magnetic_order": "none"}, "notes_on_the_results": {"notes": ["The DFT code puts the error of ε∞ from its k-points at 0.17, or 1.9% of its mean, which is within the 5% that we allow.", "Where the gap without exact exchange is narrow or closed, as it is here, HSE06's electronic permittivity can be far off."]}, "run_times": {"this_property": ["HSE06 single point (16 atoms, 36 k-points): 33 s on 16 vCPUs (AMD EPYC).", "HSE06 DFPT permittivity and Born charges with their ground state (16 atoms, 36 k-points, 800-point k-mesh for the field's response in a reduced basis, 2×2×2 k-mesh for the exact exchange in that response): 28 min on 32 vCPUs (AMD EPYC).", "Together these used 15 vCPU-hours."]}}